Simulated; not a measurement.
{"material": "amorphous SiO₂/largely crystalline HfO₂ with an oxide layer of 50% Ag and 50% Ge", "family": "dipole layers between amorphous silica and largely crystalline hafnia", "design": {"dopant": "Ag", "codopant": "Ge", "share": 50}, "added_cations_1e14_per_cm2": {"Ag": 3.63, "Ge": 3.63}, "method": "Learned potentials made this structure. NEP89 quenched the two films, and PET-MAD relaxed them, and then, with every mass set to 25 u, melted the middle of the stack at 5000 K, held it at 3200 K for 4.5 ps, cooled it to 1400 K in 9 ps and then to 100 K, and relaxed it. r²SCAN at 500 eV (PAW, Γ point, dipole correction) then relaxed it for up to 12 steps, towards 0.12 eV/Å. Atoms tagged 0 stayed where the potentials put them, and those tagged 2 moved as one body. The undoped stacks' and crystalline oxides' values were calculated beforehand in the DFT code, with the same PAW files. A threshold shift is the vacuum step of a blank, which is the same stack with a layer of HfO₂, less this stack's.", "check_against_measurements": "This method missed its check: for six elements, differences between mean shifts were 0.32 V off, where 0.25 was allowed and predicting no change gives 0.44. That supports a large change's direction, and not its size. The other quantities are unchecked. No measured shift was compared for Ag. No measured shift was compared for Ge.", "limits": "There is no silicon channel, gate metal or fixed charge, and the layer was put at the interface by hand. The potentials have no explicit long-range electrostatics. PET-MAD's energies favour large dipoles more than r²SCAN's do, so it probably exaggerates differences between layers. The slab's free faces can set its gap. The melt's height is fixed by an assumed volume for each oxide, which the added thickness mostly repeats.", "note": "This is one small glass. Its step scatters from glass to glass by 0.6 to 1.2 V, depending on the layer, so only the mean of many is a prediction. A state's shares are as the DFT code divides it among the atoms, and another division would give other shares.", "zero_of_the_shifts": "The blank only adds HfO₂ to HfO₂, which should shift nothing, yet its vacuum step lies 0.26 ± 0.05 V from that of the stack with no layer, for an unknown cause. So the zero of these shifts is unsure by about that much, and those from the blank were mostly more negative than the measured ones.", "threshold_shift_of_all_cells_V": {"mean": -0.768, "standard_error": 0.079, "cells": 123, "mean_from_the_stack_with_no_layer": -0.512}, "r2SCAN": {"vacuum_step_hafnia_less_silica_eV": -1.699, "slab_gap_eV": 1.731, "highest_filled_state_shares": {"Si": 0.01, "O": 0.43, "Hf": 0.0, "Ge": 0.01, "Ag": 0.54}, "lowest_empty_state_shares": {"Si": 0.01, "O": 0.47, "Hf": 0.13, "Ge": 0.02, "Ag": 0.37}, "threshold_shift_V": 1.078, "largest_force_left_eV_per_angstrom": 0.072, "dopants": {"Ag": {"effective_coordination_number": 3.7, "oxygen_bond_angstrom": 2.386, "share_of_its_oxygens_on_Si": 0.62, "share_of_its_oxygens_on_Hf": 0.44}, "Ge": {"effective_coordination_number": 4.18, "oxygen_bond_angstrom": 1.782, "share_of_its_oxygens_on_Si": 0.31, "share_of_its_oxygens_on_Hf": 0.5}}, "Si_O_Si_bridges": 43, "oxygens_on_one_Si": 11, "O_O_bonds": 0}, "structure_from_the_learned_potentials": {"cell_angstrom": [10.5, 10.5, 29.0], "elements": "Si O O Si Si O O O O Si O O O Si O Si O Si O O O O Si O Si Si Si Si O O Si O O O Si Si Si Si O O O O Si O O O Si O O O O O O O O Si O O O O O O O O O Si O Si O Si O Si O O O Hf O O Hf O Hf Hf Hf O O Hf Hf O Hf O O O Hf O Hf O O O O O Hf Hf O O Hf O Hf O O O O O O Hf Hf O O Hf O O O O O Hf O Hf O O O Hf O Hf O O O Hf Hf O O Hf O O O O O Ge O Ag O O Ge Ag O Ge O O O Ag O O Ag Ge", "tags": "011110101110101011011100011100110011010010000101001111111101111000100001212211212121211222211211112122212211112111122122121122222212211212112121111111111111111111", "positions_angstrom": [[6.169, 8.598, 8.498], [0.593, 9.836, 11.212], [9.886, 3.152, 9.765], [9.526, 9.864, 10.892], [7.93, 5.364, 13.7], [3.147, 6.063, 6.739], [2.946, 3.133, 15.867], [7.966, 6.501, 5.995], [5.321, 8.406, 9.867], [7.581, 9.437, 13.082], [9.444, 5.892, 13.639], [3.481, 0.656, 8.158], [5.112, 6.462, 11.467], [1.668, 5.991, 7.429], [3.584, 8.42, 11.963], [1.436, 3.488, 6.13], [1.863, 4.322, 13.728], [1.958, 9.099, 11.947], [7.749, 8.847, 8.689], [1.36, 1.811, 13.257], [5.114, 1.392, 10.144], [1.438, 6.422, 15.052], [9.06, 3.06, 6.475], [9.16, 4.525, 7.12], [2.323, 1.757, 8.346], [0.027, 4.194, 10.824], [6.282, 5.449, 10.971], [1.154, 6.31, 10.348], [2.502, 4.258, 5.117], [5.231, 5.897, 5.339], [8.367, 7.482, 9.467], [10.07, 5.741, 10.469], [0.892, 1.212, 8.868], [1.892, 6.64, 8.909], [5.046, 8.11, 11.421], [0.684, 3.255, 13.578], [6.396, 6.218, 6.483], [3.602, 1.655, 15.817], [6.425, 4.864, 7.42], [9.197, 1.808, 7.509], [6.91, 10.429, 14.179], [5.918, 7.503, 7.338], [6.14, 3.351, 6.843], [2.119, 2.193, 6.794], [5.834, 2.175, 7.912], [3.107, 2.849, 9.368], [3.899, 4.96, 5.766], [1.427, 7.48, 11.38], [10.445, 3.09, 5.535], [4.702, 3.563, 6.094], [3.678, 2.586, 11.985], [3.616, 1.115, 14.259], [1.619, 4.724, 10.723], [10.246, 3.59, 12.288], [6.272, 8.659, 12.382], [4.334, 2.789, 10.495], [5.407, 4.097, 10.508], [9.171, 0.497, 9.77], [7.493, 2.953, 5.96], [10.447, 3.148, 15.003], [7.222, 6.363, 9.953], [9.191, 8.265, 10.604], [7.824, 3.843, 14.304], [9.209, 6.753, 8.326], [0.376, 6.528, 6.508], [5.028, 0.92, 8.577], [8.425, 10.304, 12.01], [9.854, 1.72, 8.991], [5.696, 10.062, 8.077], [9.309, 6.097, 6.878], [1.32, 4.409, 7.489], [2.89, 1.393, 12.82], [7.327, 10.011, 22.066], [8.872, 5.975, 20.029], [2.073, 2.275, 23.831], [5.577, 3.646, 22.356], [7.137, 6.346, 14.815], [0.422, 5.895, 18.065], [3.829, 6.23, 23.459], [2.018, 3.382, 20.265], [2.077, 3.645, 22.358], [1.41, 7.173, 16.904], [9.076, 8.897, 22.358], [5.158, 1.556, 16.304], [5.58, 5.085, 23.882], [2.022, 9.962, 18.415], [7.313, 2.197, 19.779], [7.326, 7.485, 21.874], [0.329, 6.232, 23.459], [0.324, 7.484, 21.874], [9.077, 7.526, 23.832], [5.578, 3.458, 20.325], [10.445, 7.605, 14.12], [5.579, 10.335, 23.881], [0.19, 2.019, 19.644], [3.93, 3.625, 18.437], [7.522, 9.974, 17.214], [9.106, 3.183, 20.266], [2.074, 7.525, 23.834], [0.263, 0.413, 18.13], [2.076, 8.896, 22.36], [7.329, 6.231, 23.458], [3.822, 7.484, 21.875], [2.166, 6.121, 19.827], [0.327, 0.982, 23.456], [0.327, 10.009, 22.068], [9.168, 9.694, 18.338], [3.084, 8.19, 17.829], [5.57, 8.431, 20.16], [7.555, 7.227, 17.758], [0.323, 2.233, 21.872], [5.726, 5.26, 16.907], [8.763, 0.777, 19.488], [6.918, 0.801, 15.904], [7.245, 7.071, 19.77], [9.077, 10.335, 23.882], [3.82, 2.233, 21.873], [1.938, 4.465, 18.498], [0.329, 4.761, 22.069], [2.078, 10.334, 23.882], [0.03, 8.387, 15.963], [5.574, 2.276, 23.827], [2.28, 0.96, 19.666], [3.933, 2.123, 19.849], [2.08, 5.083, 23.883], [3.827, 0.982, 23.457], [9.074, 2.276, 23.828], [3.827, 4.76, 22.068], [5.575, 7.526, 23.83], [9.077, 3.647, 22.356], [0.552, 3.146, 18.125], [7.328, 0.983, 23.455], [3.826, 10.009, 22.068], [8.743, 4.943, 16.651], [2.371, 8.854, 20.227], [5.576, 8.897, 22.358], [0.062, 6.911, 19.823], [7.322, 2.236, 21.871], [5.549, 1.039, 19.466], [3.734, 7.429, 19.747], [9.078, 5.085, 23.882], [8.898, 8.549, 20.024], [7.328, 4.762, 22.066], [4.163, 5.469, 14.399], [2.731, 5.506, 16.916], [5.544, 4.429, 18.487], [8.67, 8.486, 13.765], [5.376, 9.694, 18.207], [8.41, 1.976, 16.283], [2.765, 0.105, 11.912], [2.775, 4.874, 15.202], [1.115, 10.479, 15.175], [0.449, 8.442, 18.476], [8.882, 3.51, 15.66], [5.453, 5.975, 19.448], [7.211, 5.19, 12.258], [1.372, 8.882, 13.474], [4.978, 7.449, 14.315], [2.812, 0.563, 16.8], [6.951, 3.397, 18.261], [3.315, 5.344, 12.259], [7.289, 5.954, 16.549]]}, "structure_after_r2SCAN": {"cell_angstrom": [10.5, 10.5, 29.0], "elements": "Si O O Si Si O O O O Si O O O Si O Si O Si O O O O Si O Si Si Si Si O O Si O O O Si Si Si Si O O O O Si O O O Si O O O O O O O O Si O O O O O O O O O Si O Si O Si O Si O O O Hf O O Hf O Hf Hf Hf O O Hf Hf O Hf O O O Hf O Hf O O O O O Hf Hf O O Hf O Hf O O O O O O Hf Hf O O Hf O O O O O Hf O Hf O O O Hf O Hf O O O Hf Hf O O Hf O O O O O Ge O Ag O O Ge Ag O Ge O O O Ag O O Ag Ge", "tags": "011110101110101011011100011100110011010010000101001111111101111000100001212211212121211222211211112122212211112111122122121122222212211212112121111111111111111111", "positions_angstrom": [[6.169, 8.598, 8.498], [0.555, 9.808, 11.257], [9.884, 3.163, 9.734], [9.495, 9.854, 10.91], [7.897, 5.279, 13.72], [3.147, 6.063, 6.739], [2.837, 2.996, 15.909], [7.966, 6.501, 5.995], [5.315, 8.384, 9.859], [7.559, 9.348, 13.069], [9.425, 5.764, 13.703], [3.481, 0.656, 8.158], [5.092, 6.422, 11.448], [1.668, 5.991, 7.429], [3.56, 8.362, 11.946], [1.436, 3.488, 6.13], [1.799, 4.216, 13.759], [1.931, 9.05, 11.959], [7.749, 8.847, 8.689], [1.306, 1.734, 13.192], [5.112, 1.37, 10.148], [1.412, 6.328, 15.059], [9.06, 3.06, 6.475], [9.16, 4.525, 7.12], [2.323, 1.757, 8.346], [0.016, 4.182, 10.814], [6.275, 5.421, 10.969], [1.147, 6.284, 10.339], [2.502, 4.258, 5.117], [5.231, 5.897, 5.339], [8.355, 7.472, 9.466], [10.062, 5.729, 10.475], [0.892, 1.212, 8.868], [1.892, 6.64, 8.909], [5.023, 8.065, 11.405], [0.621, 3.162, 13.553], [6.396, 6.218, 6.483], [3.468, 1.51, 15.83], [6.425, 4.864, 7.42], [9.197, 1.808, 7.509], [6.895, 10.275, 14.232], [5.918, 7.503, 7.338], [6.14, 3.351, 6.843], [2.119, 2.193, 6.794], [5.834, 2.175, 7.912], [3.111, 2.841, 9.371], [3.899, 4.96, 5.766], [1.397, 7.451, 11.377], [10.445, 3.09, 5.535], [4.702, 3.563, 6.094], [3.655, 2.528, 11.989], [3.535, 1.03, 14.256], [1.612, 4.704, 10.721], [10.212, 3.55, 12.26], [6.246, 8.592, 12.378], [4.325, 2.76, 10.508], [5.405, 4.058, 10.521], [9.176, 0.507, 9.796], [7.493, 2.953, 5.96], [10.348, 2.964, 14.958], [7.22, 6.336, 9.953], [9.159, 8.258, 10.61], [7.751, 3.744, 14.279], [9.209, 6.753, 8.326], [0.376, 6.528, 6.508], [5.028, 0.92, 8.577], [8.377, 10.281, 12.026], [9.854, 1.72, 8.991], [5.696, 10.062, 8.077], [9.309, 6.097, 6.878], [1.32, 4.409, 7.489], [2.85, 1.331, 12.8], [7.157, 9.817, 22.104], [8.734, 5.83, 20.097], [1.903, 2.081, 23.87], [5.407, 3.453, 22.394], [7.101, 6.242, 14.849], [0.294, 5.737, 18.112], [3.659, 6.036, 23.497], [1.842, 3.204, 20.288], [1.906, 3.451, 22.396], [1.286, 7.02, 16.928], [8.906, 8.703, 22.397], [5.012, 1.37, 16.352], [5.409, 4.891, 23.92], [1.864, 9.818, 18.416], [7.154, 2.023, 19.817], [7.155, 7.291, 21.913], [0.159, 6.038, 23.497], [0.154, 7.29, 21.912], [8.906, 7.332, 23.87], [5.421, 3.28, 20.372], [10.429, 7.5, 14.103], [5.408, 10.141, 23.92], [0.032, 1.864, 19.662], [3.788, 3.471, 18.472], [7.365, 9.836, 17.261], [8.942, 3.008, 20.3], [1.904, 7.331, 23.872], [0.097, 0.256, 18.187], [1.906, 8.702, 22.398], [7.158, 6.038, 23.496], [3.651, 7.29, 21.914], [2.027, 5.94, 19.866], [0.157, 0.788, 23.494], [0.156, 9.816, 22.106], [9.004, 9.528, 18.379], [2.933, 8.042, 17.869], [5.407, 8.249, 20.206], [7.474, 7.046, 17.802], [0.153, 2.039, 21.91], [5.637, 5.116, 16.912], [8.593, 0.606, 19.525], [6.792, 0.656, 15.938], [7.095, 6.9, 19.805], [8.906, 10.141, 23.92], [3.65, 2.039, 21.911], [1.782, 4.297, 18.521], [0.158, 4.567, 22.107], [1.907, 10.14, 23.921], [-0.071, 8.23, 15.955], [5.404, 2.083, 23.866], [2.151, 0.789, 19.676], [3.796, 1.964, 19.881], [1.909, 4.89, 23.922], [3.657, 0.789, 23.495], [8.904, 2.083, 23.866], [3.657, 4.566, 22.107], [5.404, 7.332, 23.868], [8.907, 3.453, 22.394], [0.39, 2.979, 18.142], [7.157, 0.789, 23.493], [3.656, 9.815, 22.107], [8.646, 4.75, 16.677], [2.179, 8.666, 20.261], [5.406, 8.703, 22.396], [-0.083, 6.771, 19.845], [7.152, 2.042, 21.91], [5.388, 0.855, 19.522], [3.565, 7.26, 19.786], [8.908, 4.891, 23.92], [8.739, 8.391, 20.065], [7.158, 4.568, 22.104], [4.139, 5.316, 14.477], [2.596, 5.35, 16.958], [5.398, 4.274, 18.468], [8.665, 8.368, 13.678], [5.207, 9.519, 18.229], [8.284, 1.836, 16.26], [2.753, 0.043, 11.891], [2.717, 4.75, 15.226], [0.914, 10.447, 15.117], [0.283, 8.284, 18.477], [8.796, 3.355, 15.629], [5.309, 5.8, 19.461], [7.192, 5.176, 12.267], [1.363, 8.811, 13.496], [4.938, 7.294, 14.27], [2.632, 0.411, 16.772], [6.782, 3.206, 18.287], [3.298, 5.282, 12.284], [7.212, 5.791, 16.568]]}, "run_times": ["melt and quench of 2 cells with the learned potential PET-MAD, 64 runs (162 atoms): 2,078 to 6,622 s each on 4 vCPUs (AMD EPYC, Intel Xeon).", "r²SCAN relaxation, 127 runs (162 atoms): 109 to 910 s each on 16 vCPUs (AMD EPYC, Intel Xeon).", "HSE06 single point, 3 runs (162 atoms): 580 to 706 s each on 16 vCPUs (AMD EPYC)."]}